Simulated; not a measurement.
{"formula": "Mn7F16", "space_group": "R-3", "property": "magnetic ground state among collinear orders", "method": {"name": "r²SCAN+U (U = 1.7 eV on Mn)", "program": "dft", "known_error": "On oxides and halides with a U in our tests, it told rightly whether a magnet has a net moment or is an antiferromagnet in 158 of 184, missed measured ordered moments by 0.3 μB on average, and gave an order to 10 of 11 that really have none. Its competing phases and elements may have used one too. Put on one zero, their energies agreed within 0.13 meV per atom in nine of ten, but about one magnetic run in fifty ended in another state."}, "notes": ["The moments are spins alone, and a site's is that within a sphere whose radius is about 0.4 of its atom's shortest bond.", "A label such as Mn1 counts that element's sites, in the structure's order.", "In our tests on five chlorides and bromides, the gap in r²SCAN with a U was up to 1.5 eV too narrow. We have tested no fluoride, whose gap may be several eV too narrow."], "caution": "Some of these results are doubtful; see the notes after them.", "structure": {"cell": {"a": 6.472, "c": 25.952}, "sites": [["Mn", "3a", 0, 0, 0], ["Mn", "18f", 0.0033, 0.3665, 0.887], ["F", "6c", 0, 0, 0.2366], ["F", "6c", 0, 0, 0.4289], ["F", "18f", 0.0173, 0.2798, 0.1379], ["F", "18f", 0.009, 0.2365, 0.9582]], "relaxed_in": "r²SCAN+U (U = 1.7 eV on Mn)", "starting_structure": "a calculated one from the Materials Project"}, "values": {"magnetic_order": "antiferromagnetic", "kind_of_order_is_decided_in_this_method": true, "net_moment_μB_per_formula_unit": 0.0, "site_moments_μB": {"Mn1": [2.98, -2.98], "Mn2": [4.16, -4.16], "F3": 0.0}, "list_of_orders": [{"order": "the ground state's order (spins opposed in 2/3 of the Mn2–Mn2 pairs at 3.48 Å, none of the Mn1–Mn2 pairs at 3.77 Å and none of the Mn2–Mn2 pairs at 4.09 Å)", "energy_meV_per_magnetic_atom": -2.9}, {"order": "spins opposed in 1/3 of the Mn2–Mn2 pairs at 3.48 Å, none of the Mn1–Mn2 pairs at 3.77 Å and none of the Mn2–Mn2 pairs at 4.09 Å", "energy_meV_per_magnetic_atom": -2.6}, {"order": "spins opposed in all of the Mn2–Mn2 pairs at 3.48 Å, none of the Mn1–Mn2 pairs at 3.77 Å and none of the Mn2–Mn2 pairs at 4.09 Å", "energy_meV_per_magnetic_atom": -1.2}, {"order": "parallel spins", "energy_meV_per_magnetic_atom": 0}, {"order": "spins opposed in all of the Mn2–Mn2 pairs at 3.48 Å, all of the Mn1–Mn2 pairs at 3.77 Å and none of the Mn2–Mn2 pairs at 4.09 Å", "energy_meV_per_magnetic_atom": 66}]}, "ground_state": {"method": "r²SCAN+U", "program": "dft", "energy_above_hull_meV_per_atom": 30}, "notes_on_the_results": {"notes": ["By their coarse meshes of k-points, the list's energies can be several meV off.", "Spins are opposed in 2/3 of the Mn2–Mn2 pairs at 3.48 Å and in 2/3 at 3.54 Å. The pairs that F bridges at over 140° are Mn–F–Mn at 3.77 Å (151°), all parallel.", "This is the lowest state found from 19 collinear starts. The list's distances and energies, per Mn, are from rougher runs with fewer k-points, on the structure relaxed from parallel spins. With the full k-points, and relaxed only where that promised a gain, this state lies 2.9 meV per Mn below parallel spins. Relaxing this order promised next to no gain, so its structure is the one to which the parallel start relaxed. The list leaves out further states, from +7.3 up."]}}